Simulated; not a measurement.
{"layers_of": "Me-amd", "formula": "C4H9N2", "series": "Only the coverage changes.", "abbreviations": {"Me-amd": "N,N'-dimethylacetamidinate, C4H9N2"}, "face": "Cu(111)", "about": "Part of a network of reactions for the thermal atomic layer deposition of Cu on itself. The slab was cut from the crystal at rev-vdW-DF2's lattice (a = 3.608 Å), and is 6.2 Å thick, with its lowest 50% of atoms held. In rev-vdW-DF2's tests of this slab with Cl, CO and an adatom, a finer k-mesh than the energies' moved an energy of adsorption by up to 0.02 eV (1.4%), a wider cell (where the site was the same) by 0.03 eV (2.2%), and more held layers by 0.04 eV (3.0%), where the percentages are of those energies' mean size.", "method": "Plane-wave PAW DFT in our DFT code. rev-vdW-DF2 made the structures and vibrations, from starts that learned potentials proposed, and r²SCAN+rVV10, optB88-vdW and RPBE are single points on those structures. optB88-vdW is close kin to rev-vdW-DF2, so their agreement shows little. RPBE has no dispersion, so it binds large fragments too weakly, to the slab and to each other. A star marks what is adsorbed. Energies are electronic, with no zero-point energy unless they say so. PET-MAD ran with D3 dispersion. The slab is Cu64, with its lowest 32 atoms held, in a cell of 0.90 nm² by 25 Å, with a dipole correction. Its k-mesh is 2×2 shifted for structures and 4×4 shifted for energies, which are extrapolated from a Gaussian smearing of 0.2 eV. Each energy had a search for lower electronic states. rev-vdW-DF2's also tested for a magnet, and the other methods have spin only where it found one. Each layer is the lowest that was found with every copy whole and touching the slab, and with no atom of the slab over about 1.8 Å from its site. It has to repeat with the cell, so an order that doesn't fit is missed. Copies may not come within bonding distance, of about 1.25 single bonds, except by metal, Si or B atoms, or as bare P. Nothing here tests a layer against breaking up, or against a compound of the film. The cell holds only a few copies, and some counts can't pack evenly in it. So where the binding jumps, and by how much, depends on the cell as well as on the ligand. ", "known_errors": ["Against 9 binding energies of H, O and small molecules on Ru, Rh and Ir, derived from measurements, the mean absolute error was 0.33 eV (29% of the mean size) in rev-vdW-DF2, 0.49 (43%) in r²SCAN+rVV10, 0.33 (29%) in optB88-vdW and 0.29 (25%) in RPBE. In rev-vdW-DF2, all of them were too strong. RPBE's error is mostly that of NH₃ and two alkanes, which it binds too weakly or not at all. In rev-vdW-DF2, 7 differences between them of over 0.2 eV (0.61 on average) were 25% off, and 100% had the right sign. So rev-vdW-DF2 missed our pass mark (0.2 eV and 25%, with differences under 50% off and 85% right in sign). Trends between faces are barely tested. No measured case had a halogen, a precursor or a large ligand, or was on Mo or a compound.", "Against the 7 densest layers seen in vacuum on Ru and Rh, the mean absolute error was 0.10 of a layer (17% of the mean size) in rev-vdW-DF2, 0.14 (23%) in r²SCAN+rVV10, 0.10 (17%) in optB88-vdW and 0.08 (14%) in RPBE. Ours end where one more molecule binds by under 30 kT, partly at assumed temperatures, and Cl's and Br's were 56% and 31% too dense in rev-vdW-DF2, though slow sticking may limit the measured ones. Against 2 measured falls of binding with coverage on Ru, the mean absolute error was 0.18 eV (41% of the mean size) in rev-vdW-DF2, 0.15 (34%) in r²SCAN+rVV10, 0.18 (40%) in optB88-vdW and 0.07 (16%) in RPBE. So rev-vdW-DF2 met our pass mark (20% in the layers, and 0.2 eV and 50% in the falls). No measured case was of a large ligand, or on Mo or a compound.", "For 42 random fragments and faces, a search twice as long from another seed differed by 0.010 eV a copy on average over 216 counts (4% of their mean change with coverage), and 0.24 at worst, where no atom of the slab had moved by over 0.8 Å. Where one had, it was 0.037 eV a copy on average over 69 counts (11% of their mean change with coverage), and 0.23 at worst.", "In 54 random cases with no spin in the narrower cells, VASP's r²SCAN+rVV10 gave the changes in a copy's mean energy with coverage within 0.011 eV of this program's on average (2.4% of their mean size), and 0.05 eV at worst."], "search": "At each count the learned potential PET-MAD began 64 to 96 relaxations, of ordered and random arrangements and of changes to the lowest. Another learned potential also ranked the lowest, with short anneals. DFT relaxed up to 4 of each count, and a lower one may exist.", "reaction": "4 CH4(g) + 2 NH3(g) → Me-amd* + 6.5 H2(g)", "how_to_read": "A further copy's energy is the mean for those added since the row before. Structures have z from the clean slab's highest atom, and leave out H. Distances between copies leave out H.", "clean_face_in_rev-vdW-DF2": {"sides_Å": [[10.2, 0.0], [-5.1, 8.84]], "repeats_of_its_smallest_cell": 16, "work_function_eV": 5.02, "highest_atoms_Å": "Cu -0.03 1.49 -2.06; Cu -1.30 3.70 -2.06; Cu -2.58 5.91 -2.06; Cu -3.85 8.12 -2.06; Cu 2.52 1.49 -2.06; Cu 1.25 3.70 -2.06; Cu -0.03 5.91 -2.06; Cu -1.30 8.12 -2.06; Cu 5.08 1.49 -2.06; Cu 3.80 3.70 -2.06; Cu 2.52 5.91 -2.06; Cu 1.25 8.12 -2.06; Cu 7.63 1.49 -2.06; Cu 6.35 3.70 -2.06; Cu 5.07 5.91 -2.06; Cu 3.80 8.12 -2.06; Cu 1.24 0.75 0.00; Cu -0.03 2.96 0.00; Cu -1.31 5.17 0.00; Cu -2.58 7.38 0.00; Cu 3.80 0.75 0.00; Cu 2.52 2.96 0.00; Cu 1.24 5.17 0.00; Cu -0.03 7.38 0.00; Cu 6.35 0.75 0.00; Cu 5.07 2.96 0.00; Cu 3.80 5.17 0.00; Cu 2.52 7.38 0.00; Cu 8.90 0.75 0.00; Cu 7.62 2.96 0.00; Cu 6.35 5.17 0.00; Cu 5.07 7.38 0.00"}, "layers": [{"copies": 1, "per_nm²": 1.1, "each_further_copy_eV": {"rev-vdW-DF2": 3.78, "r²SCAN+rVV10": 4.06, "optB88-vdW": 3.61, "RPBE": 5.76, "range": "2.15 eV, 50% of their mean size (0.45 eV without RPBE)", "signs": "agree"}, "in_rev-vdW-DF2": {"copies_by_their_bonds": {"N to 1 Cu (×2)": 1}, "bonds_to_the_slab_Å": {"N–Cu": "1.96"}, "mean_bader_charge_e": -0.45, "work_function_eV": 3.84, "largest_move_of_a_slab_atom_Å": 0.14, "structure_Å": "C 1.88 6.45 2.87; N 2.51 7.52 2.10; C 3.00 8.58 2.75; C 2.81 8.69 4.25; N 3.65 9.54 2.09; C 4.23 10.63 2.87"}}, {"copies": 2, "per_nm²": 2.2, "each_further_copy_eV": {"rev-vdW-DF2": 3.71, "r²SCAN+rVV10": 4.03, "optB88-vdW": 3.48, "RPBE": 5.89, "range": "2.41 eV, 56% of their mean size (0.55 eV without RPBE)", "signs": "agree"}, "mean_of_all_copies_eV": {"rev-vdW-DF2": 3.74, "r²SCAN+rVV10": 4.05, "optB88-vdW": 3.55, "RPBE": 5.83}, "in_rev-vdW-DF2": {"copies_by_their_bonds": {"N to 1 Cu (×2)": 2}, "bonds_to_the_slab_Å": {"N–Cu": "1.97 to 1.98"}, "to_the_nearest_other_copy_Å": "4.01", "mean_bader_charge_e": -0.5, "work_function_eV": 3.26, "largest_move_of_a_slab_atom_Å": 0.15, "structure_Å": "C 1.54 6.28 2.88; N 1.09 5.12 2.11; C 0.72 4.02 2.77; C 0.88 3.96 4.27; N 0.20 2.98 2.11; C -0.22 1.81 2.87; C -1.02 10.70 2.88; N -1.46 9.54 2.11; C -1.84 8.44 2.77; C -1.67 8.38 4.27; N -2.35 7.40 2.11; C -2.77 6.23 2.87"}}, {"copies": 3, "per_nm²": 3.3, "each_further_copy_eV": {"rev-vdW-DF2": 4.25, "r²SCAN+rVV10": 4.49, "optB88-vdW": 4.0, "RPBE": 7.39, "range": "3.39 eV, 67% of their mean size (0.49 eV without RPBE)", "signs": "agree"}, "mean_of_all_copies_eV": {"rev-vdW-DF2": 3.91, "r²SCAN+rVV10": 4.2, "optB88-vdW": 3.7, "RPBE": 6.35}, "in_rev-vdW-DF2": {"copies_by_their_bonds": {"N to 1 Cu (×2)": 2, "N to 1 Cu; N to 2 Cu": 1}, "bonds_to_the_slab_Å": {"N–Cu": "1.98 to 2.27"}, "to_the_nearest_other_copy_Å": "3.06 to 3.11", "mean_bader_charge_e": -0.52, "work_function_eV": 2.85, "largest_move_of_a_slab_atom_Å": 0.21, "structure_Å": "C 6.92 1.81 2.76; N 7.38 3.01 2.08; C 7.78 4.08 2.78; C 7.61 4.08 4.29; N 8.33 5.12 2.15; C 8.63 6.33 2.91; C 10.24 -2.75 2.80; N 10.27 -1.52 2.03; C 10.29 -0.36 2.65; C 10.33 -0.27 4.16; N 10.29 0.79 1.92; C 10.25 2.02 2.71; C 1.68 6.60 2.83; N 1.85 5.33 2.14; C 2.42 4.31 2.78; C 2.61 4.33 4.29; N 2.81 3.21 2.12; C 3.43 2.14 2.88"}}, {"copies": 4, "per_nm²": 4.4, "each_further_copy_eV": {"rev-vdW-DF2": 6.28, "r²SCAN+rVV10": 6.31, "optB88-vdW": 6.16, "RPBE": 10.56, "range": "4.40 eV, 60% of their mean size (0.15 eV without RPBE)", "signs": "agree"}, "mean_of_all_copies_eV": {"rev-vdW-DF2": 4.5, "r²SCAN+rVV10": 4.72, "optB88-vdW": 4.31, "RPBE": 7.4}, "in_rev-vdW-DF2": {"copies_by_their_bonds": {"N to 1 Cu (×2)": 4}, "bonds_to_the_slab_Å": {"N–Cu": "2.03 to 2.11"}, "to_the_nearest_other_copy_Å": "2.91 to 2.92", "mean_bader_charge_e": -0.53, "work_function_eV": 2.53, "largest_move_of_a_slab_atom_Å": 0.19, "structure_Å": "C 4.35 1.62 3.05; N 3.54 0.82 2.16; C 2.52 0.18 2.69; C 2.43 0.05 4.20; N 1.58 -0.31 1.87; C 0.56 -1.15 2.47; C 1.94 3.28 2.48; N 0.93 4.12 1.88; C -0.02 4.61 2.70; C 0.07 4.45 4.21; N -1.04 5.25 2.17; C -1.84 6.04 3.07; C 9.45 1.62 3.05; N 8.64 0.82 2.16; C 7.62 0.18 2.69; C 7.53 0.05 4.20; N 6.68 -0.31 1.87; C 5.66 -1.15 2.47; C 3.26 6.04 3.07; N 4.06 5.24 2.17; C 5.08 4.61 2.70; C 5.17 4.45 4.21; N 6.03 4.12 1.88; C 7.05 3.28 2.48"}}], "denser_layers": "With 5 copies PET-MAD's relaxations left no such layer: a copy rose out of contact with the slab (15 starts); two copies came within bonding distance (15 starts); one of the slab's atoms left its site (2 starts). DFT didn't try that count. So the last row is where the search ended, and a real layer may saturate before or after it.", "whether_the_methods_agree_on_further_copies": {"margin_eV": 0.05, "on_each_member's_sign": {"agree": 4, "disagree": 0}, "on_each_pair's_order": {"agree": 5, "disagree": 1}}, "run_times": ["a search for a fragment's layers with the learned potential PET-MAD (154 atoms): 3,860 s on 16 vCPUs (Intel Xeon).", "anneals by molecular dynamics, and relaxations with a learned potential, and not DFT, 4 runs (79 to 124 atoms): 112 to 142 s each on one shared H100.", "relaxations with a learned potential, and not DFT, 4 runs (79 to 124 atoms): 2 to 3 s each on one shared H100.", "rev-vdW-DF2 relaxation of a slab in our DFT code, 15 runs (64 to 124 atoms): 31 to 941 s each on 16 vCPUs (AMD EPYC, Intel Xeon).", "rev-vdW-DF2 single point on a slab in our DFT code, with a search for lower electronic states, 5 runs (64 to 109 atoms): 22 to 670 s each on 16 vCPUs (AMD EPYC, Intel Xeon).", "r²SCAN+rVV10 single point on a slab in our DFT code, with a search for lower electronic states, 4 runs (64 to 109 atoms): 207 to 299 s each on 16 vCPUs (AMD EPYC, Intel Xeon).", "optB88-vdW single point on a slab in our DFT code, with a search for lower electronic states, 4 runs (64 to 109 atoms): 68 to 87 s each on 16 vCPUs (AMD EPYC, Intel Xeon).", "RPBE single point on a slab in our DFT code, with a search for lower electronic states, 4 runs (64 to 109 atoms): 50 to 78 s each on 16 vCPUs (AMD EPYC).", "rev-vdW-DF2 single point on a slab in our DFT code, with a search for lower electronic states (124 atoms): 611 s on 32 vCPUs (Intel Xeon).", "r²SCAN+rVV10 single point on a slab in our DFT code, with a search for lower electronic states (124 atoms): 199 s on 32 vCPUs (Intel Xeon).", "optB88-vdW single point on a slab in our DFT code, with a search for lower electronic states (124 atoms): 85 s on 32 vCPUs (AMD EPYC).", "RPBE single point on a slab in our DFT code, with a search for lower electronic states (124 atoms): 67 s on 32 vCPUs (Intel Xeon)."]}